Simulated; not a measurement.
{"formula": "YZrAs2", "space_group": "P4/mmm", "property": "optical response and colour of a metal", "method": {"name": "r²SCAN", "program": "dft", "known_error": "In our tests on 21 metals, its reflectance near 633 nm missed the measured one by 4 percentage points in the median, but by 19 to 28 in copper, TiN and AuAl₂, and in an earlier test by 38 in VN."}, "notes": ["The spectrum is that of independent particles, without local fields or spin–orbit coupling. The free electrons' damping isn't calculated, but taken as 0.1 eV. The transitions between bands are smeared by 0.1 eV, and their lifetimes, which would smooth peaks and dips, are left out.", "A reflectance is a flat surface's at normal incidence, and the colour is that of its mirror reflection in daylight. They and ε are means over polarisations. The film is free-standing and has that mean ε, and the sunlight is AM1.5G. The sphere is far smaller than the wavelength, and a value for a range is a mean over photon energy. The dip is the lowest clear local minimum from 390 to 750 nm, and its place is only rough.", "The lowest plasmon is taken as the first energy at which ε₁ rises through zero with an ε₂ under 2, or under 5 if that zero is sharp. The strongest peak of energy loss can lie far higher. Over 8 eV ε₁ often grazes zero, so the plasmon can be many eV wide, and another zero could have counted. Its energy hasn't been tested against measurement."], "structure": {"cell": {"a": 3.982, "c": 5.61}, "sites": [["Y", "1a", 0, 0, 0], ["Zr", "1d", 0.5, 0.5, 0.5], ["As", "1b", 0, 0, 0.5], ["As", "1c", 0.5, 0.5, 0]], "relaxed_in": "r²SCAN", "starting_structure": "a calculated one from the Alexandria database"}, "values": {"unscreened_plasma_energy_of_free_electrons_eV": 4.81, "least_unscreened_plasma_energy_over_polarisations_eV": 4.67, "polarisation_of_plasmon_and_onset": "none, as they are those of the mean ε", "lowest_plasmon_eV": 17.35, "interband_onset_eV": null, "reflectance_percent": {"450 nm": 37, "550 nm": 34, "633 nm": 33, "650 nm": 33}, "permittivity_at_633_nm": {"ε1": 5.3, "ε2": 8.3}, "dip_in_reflectance": {"wavelength_nm": 660, "reflectance_percent": 33}, "interband_ε2": {"0.5 eV": 8.0, "0.75 eV": 5.6, "1 eV": 6.8, "1.25 eV": 8.0, "1.5 eV": 8.5, "2 eV": 8.1, "3 eV": 11, "5 eV": 7.7}, "colour_CIELAB": {"L*": 65, "a*": 0, "b*": -3, "C*": 3}, "sunlight_absorbed_by_an_opaque_piece_percent": 55, "daylight_through_a_10_nm_film_percent": 43, "width_of_hyperbolic_range_eV": 0.0, "absorption_of_a_small_sphere_in_water_um2_per_um3": {"400 to 700 nm": 13, "700 to 1350 nm": 12}, "mean_interband_ε2_from_800_to_2500_nm": 7.2}, "ground_state": {"method": "r²SCAN", "program": "dft", "energy_above_hull_meV_per_atom": 69, "magnetic_order": "none"}, "notes_on_the_results": {"notes": ["The free electrons' plasma energy is 4.81 eV (4.7 across c and 5.1 along c). The mean ε₁ first rises through zero at 1.32 eV, but with an ε₂ of 9.0 that is too damped to count as a plasmon. The lowest zero that is sharp, or has little loss, is the plasmon at 17.35 eV.", "Up to 8 eV, the mean ε₂ of the transitions between bands has local peaks of 12 at 3.6 eV and 9.3 at 6.0 eV. It is already over 1 at 0.3 eV, the lowest energy that is looked at, so no onset is given. A clear window, in which it stays under 1 just above the plasmon, is looked for only where the plasmon lies under 5 eV.", "Between 0.5 and 5 eV, a small sphere of it in water absorbs with its most prominent peak at 1.29 eV, where its cross-section for each volume is 14 μm² per μm³ and ε is −2.0 + 7.1i for the polarisation that absorbs most. By 5 eV that cross-section has risen further, to 58. The sphere's plasmon needs ε₁ near −3.5 and a small ε₂.", "From 4.82 eV to 5.16 eV, ε₁ is negative for one polarisation and positive for another, and that is the widest of several such stretches. But to count as hyperbolic it has to be larger in size than ε₂ in both, and no such range is 0.05 eV wide. Within that stretch it comes nearest at 5.08 eV, where ε is 0.73 + 7.8i across c and −0.64 + 6.7i along c."]}, "run_times": {"this_property": ["r²SCAN single point with independent-particle optics (4 atoms, 640 k-points, 320-point k-mesh for the optics, 65 bands, k·p interpolation between the k-points): 34 s on 4 vCPUs (Intel Xeon)."]}}